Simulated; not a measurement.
{"material": "RhSn on 6H-SiC(0001)", "family": "contacts to silicon carbide", "design": {"semiconductor": "6H-SiC", "face": "(0001)", "contact": "RhSn"}, "name": "RhSn on 6H-SiC(0001)", "semiconductor": "6H-SiC", "semiconductor_face": "(0001)", "contact": "RhSn", "contact_structure": "relaxed from COD 1538742", "contact_space_group": "P2_13", "spin": "none, so any magnetic order is left out", "terminating_element": null, "segregated_element": null, "method": "Periodic cells of alternating semiconductor and contact, each with two interfaces and its own orientation of the contact, which takes the strain. The learned potential PET-MAD chose each cell's endings and arrangement. Our DFT code then relaxed all but the semiconductor's middle in r²SCAN (PAW, 480 eV). A barrier joins r²SCAN's Fermi level to the bulk's HSE06 band edges through the electrostatic potential in that middle, with spin–orbit coupling in the valence edge. It is the named face's, and the interface energy is the mean of that face's and the opposite one's. The interface energy is against the bulk semiconductor and the strained contact, whose strain energy is the learned potential's, at the chemical potentials given, which are in the middle of any range that is left free, and against the pure element for any added atoms. That with no reservoir has each cell at the potentials that favour it least, of those that the two crystals allow. A relaxation has settled once its forces are under 0.12 eV/Å and the next step promises under 0.03 eV, or once they are under 0.35 eV/Å and two steps have gained under 0.03 eV.", "check_against_measurements": {"summary": "This method failed its comparison with measurements on such contacts. Against 8 published barriers of cleanly laid or reacted contacts on bare 6H-SiC, it was 0.39 eV off (root mean square), and 0.18 eV too high on average. Seven more, on oxygen-covered 3C-SiC, were 0.71 eV too low. Over all 15, the difference between two contacts was 0.51 eV off, which is worse than the 0.41 eV of predicting none, and had the right sign in only 12 of 23 pairs that differ by 0.2 eV or more. Most compounds, and interface energies, are unchecked. The calculated gaps are 0.11 to 0.14 eV under the measured ones in Hara's thesis (Kyoto University). So these values are this method's, and aren't known to be a real contact's.", "properties": {}}, "notes": ["on this polar face the barrier is rough, as the potential's slope in the semiconductor's middle is followed in a straight line to the face", "every interface is clean and at 0 K; the search lets the outer 3 to 4 Å of each crystal mix, which for a reactive metal can take up most or all of the contact, as that may be only 11 Å thick", "the search is short and can miss the lowest arrangement, and the barriers have no image lowering or band bending", "the k-mesh is shifted to leave out the zone's centre, so states at a band's very edge aren't sampled; a negative barrier means that the Fermi level lies in the band, and its size is rough", "VASP supplied the band edges' small steps from the k-mesh to the true extrema, and the spin–orbit shift", "the search could add or remove outer atoms, so the element that meets the contact needn't be the one that usually ends this face"], "electron_barrier_eV": 1.28, "hole_barrier_eV": 1.63, "hse06_band_gap_eV": 2.91, "interface_energy_J_per_m2": 1.37, "interface_energy_with_no_reservoir_J_per_m2": 2.09, "values_are": "means over the cells", "cells_without_a_result": 0, "barrier_standard_error_eV": 0.22, "barrier_standard_error_is": "from these cells' scatter", "chemical_potentials_against_the_elements_eV": {"Si": -0.36, "C": -0.36, "Rh": -0.52, "Sn": -0.52}, "cells": [{"contact_face": "(201)", "contact_strains_percent": [6.8, 3.4], "area_angstrom2": 65.6, "formula": "C72Rh25Si81Sn20", "electron_barrier_eV": 1.5, "hole_barrier_eV": 1.4, "interface_energy_J_per_m2": 1.27, "rough_electron_barrier_at_the_opposite_face_eV": 1.41, "k_mesh": [6, 2, 1], "largest_force_eV_per_angstrom": 0.117, "relaxation_settled": true, "thickest_mixed_layer_angstrom": 0.0, "contact_atoms": 45, "contact_atoms_over_3.6_angstrom_from_the_semiconductors": 24, "structure_from_the_learned_potential": {"lattice_angstrom": [[0.0, 5.329, 0.0], [-12.307, 0.0, 0.0], [3.922, 0.14, 37.526]], "species": ["Rh", "Rh", "Rh", "Sn", "Sn", "Sn", "Sn", "Sn", "Rh", "Rh", "Rh", "Rh", "Rh", "Rh", "Si", "Si", "Si", "Si", "Si", "Si", "Si", "Si", "C", "C", "C", "C", "C", "C", "C", "C", "Si", "Si", "Si", "Si", "Si", "Si", "Si", "Si", "C", "C", "C", "C", "C", "C", "C", "C", "Si", "Si", "Si", "Si", "Si", "Si", "Si", "Si", "C", "C", "C", "C", "C", "C", "C", "C", "Si", "Si", "Si", "Si", "Si", "Si", "Si", "Si", "C", "C", "C", "C", "C", "C", "C", "C", "Si", "Si", "Si", "Si", "Si", "Si", "Si", "Si", "C", "C", "C", "C", "C", "C", "C", "C", "Si", "Si", "Si", "Si", "Si", "Si", "Si", "Si", "C", "C", "C", "C", "C", "C", "C", "C", "Si", "Si", "Si", "Si", "Si", "Si", "Si", "Si", "C", "C", "C", "C", "C", "C", "C", "C", "Si", "Si", "Si", "Si", "Si", "Si", "Si", "Si", "C", "C", "C", "C", "C", "C", "C", "C", "Si", "Si", "Si", "Si", "Si", "Si", "Si", "Si", "C", "C", "C", "C", "C", "C", "C", "C", "Si", "Si", "Si", "Si", "Si", "Si", "Si", "Si", "Si", "Rh", "Rh", "Sn", "Sn", "Rh", "Sn", "Rh", "Rh", "Sn", "Rh", "Sn", "Sn", "Rh", "Rh", "Sn", "Sn", "Rh", "Rh", "Sn", "Sn", "Rh", "Rh", "Sn", "Sn", "Rh", "Rh", "Sn", "Sn", "Rh", "Rh", "Sn"], "cartesian_positions_angstrom": [[-2.338, 0.608, -16.694], [-11.776, 2.335, -16.251], [-8.996, 3.489, -16.153], [-6.611, 2.357, -15.496], [-9.701, 0.752, -15.523], [-0.312, 4.777, -15.573], [-4.455, 4.95, -15.554], [-2.263, 2.541, -15.099], [-10.794, 4.01, -13.767], [-4.707, 3.077, -13.683], [-6.056, 0.411, -13.643], [-12.218, 1.382, -13.651], [-2.357, 4.871, -13.594], [-8.522, 2.179, -13.561], [-0.293, 3.428, -12.407], [-4.247, 1.021, -12.397], [-6.565, 3.679, -12.396], [-10.39, 0.743, -12.394], [-1.628, 1.171, -12.134], [-2.954, 3.249, -12.112], [-9.128, 3.841, -12.135], [-7.811, 0.591, -12.119], [-0.041, 3.553, -10.469], [-4.56, 0.9, -10.466], [-6.217, 3.562, -10.463], [-10.716, 0.876, -10.457], [-1.52, 0.884, -10.309], [-3.093, 3.543, -10.3], [-9.251, 3.548, -10.303], [-7.678, 0.874, -10.296], [-4.649, 4.45, -9.828], [-6.128, 1.785, -9.824], [-12.268, 1.776, -9.807], [-10.799, 4.442, -9.794], [-1.542, 4.434, -9.742], [-9.224, 1.768, -9.738], [-3.068, 1.765, -9.701], [-7.705, 4.428, -9.696], [-4.633, 4.447, -7.909], [-6.137, 1.783, -7.906], [-12.289, 1.781, -7.899], [-10.788, 4.444, -7.889], [-1.537, 4.436, -7.86], [-9.233, 1.771, -7.855], [-3.078, 1.769, -7.837], [-7.692, 4.433, -7.832], [-0.002, 0.007, -7.24], [-4.619, 2.674, -7.244], [-6.151, 0.009, -7.243], [-1.527, 2.659, -7.236], [-10.768, 2.669, -7.239], [-3.088, 5.318, -7.237], [-7.683, 2.653, -7.234], [-9.242, 5.323, -7.232], [-9.236, -0.003, -5.342], [-10.77, 2.668, -5.345], [-6.152, 5.333, -5.348], [-7.688, 2.658, -5.342], [-3.082, 5.323, -5.345], [-4.618, 2.669, -5.348], [-0.002, 0.004, -5.346], [-1.534, 2.662, -5.345], [-10.772, 4.442, -4.716], [0.001, 1.777, -4.716], [-7.692, 4.44, -4.722], [-9.231, 1.775, -4.719], [-4.618, 4.441, -4.717], [-6.151, 1.776, -4.716], [-1.539, 4.44, -4.72], [-3.078, 1.776, -4.723], [-10.768, 4.441, -2.831], [0.0, 1.776, -2.831], [-7.692, 4.441, -2.831], [-9.23, 1.776, -2.831], [-4.615, 4.441, -2.831], [-6.153, 1.776, -2.831], [-1.538, 4.441, -2.831], [-3.077, 1.776, -2.831], [0.0, 3.553, -2.204], [-1.538, 0.888, -2.204], [-9.23, 3.553, -2.204], [-10.768, 0.888, -2.204], [-6.153, 3.553, -2.204], [-7.692, 0.888, -2.204], [-3.077, 3.553, -2.204], [-4.615, 0.888, -2.204], [0.0, 3.553, -0.317], [-1.538, 0.888, -0.317], [-9.23, 3.553, -0.317], [-10.768, 0.888, -0.317], [-6.153, 3.553, -0.317], [-7.692, 0.888, -0.317], [-3.077, 3.553, -0.317], [-4.615, 0.888, -0.317], [-9.23, 0.0, 0.314], [-10.768, 2.664, 0.314], [-6.153, 5.329, 0.314], [-7.692, 2.664, 0.314], [-3.077, 5.329, 0.314], [-4.615, 2.664, 0.314], [0.0, 0.0, 0.314], [-1.538, 2.664, 0.314], [-9.23, 0.0, 2.206], [-10.768, 2.664, 2.206], [-6.153, 5.329, 2.206], [-7.692, 2.664, 2.206], [-3.077, 5.329, 2.206], [-4.615, 2.664, 2.206], [0.0, 0.0, 2.206], [-1.538, 2.664, 2.206], [0.0, 3.553, 2.831], [-1.538, 0.888, 2.831], [-9.23, 3.553, 2.831], [-10.768, 0.888, 2.831], [-6.153, 3.553, 2.831], [-7.692, 0.888, 2.831], [-3.077, 3.553, 2.831], [-4.615, 0.888, 2.831], [0.005, 3.554, 4.722], [-1.537, 0.887, 4.718], [-9.232, 3.551, 4.725], [-10.769, 0.89, 4.722], [-6.157, 3.554, 4.72], [-7.696, 0.888, 4.721], [-3.073, 3.555, 4.717], [-4.616, 0.892, 4.718], [-10.764, 4.446, 5.358], [-0.001, 1.777, 5.351], [-7.699, 4.442, 5.351], [-9.233, 1.773, 5.36], [-4.616, 4.442, 5.337], [-6.16, 1.776, 5.345], [-1.53, 4.439, 5.348], [-3.073, 1.778, 5.338], [-3.074, 1.778, 7.222], [-4.615, 4.44, 7.222], [-7.699, 4.443, 7.242], [-6.165, 1.775, 7.236], [-0.005, 1.779, 7.24], [-1.525, 4.436, 7.238], [-10.757, 4.453, 7.25], [-9.234, 1.773, 7.254], [-4.614, 2.657, 7.835], [-3.066, 5.332, 7.834], [-6.164, 5.319, 7.854], [-10.777, 2.677, 7.872], [-7.706, 2.676, 7.88], [-12.293, 0.008, 7.881], [-1.542, 2.657, 7.88], [-9.221, 5.33, 7.923], [-4.624, 2.65, 9.726], [-3.061, 5.325, 9.719], [-10.793, 2.697, 9.737], [-6.154, 5.308, 9.754], [-7.712, 2.679, 9.778], [-12.292, 0.018, 9.783], [-1.566, 2.648, 9.793], [-9.2, 0.005, 9.85], [-4.598, 4.439, 10.268], [-6.164, 1.764, 10.294], [-1.527, 4.436, 10.331], [-9.274, 1.814, 10.403], [-12.295, 1.799, 10.462], [-3.11, 1.75, 10.475], [-10.757, 4.452, 10.496], [-7.658, 4.422, 10.586], [-9.945, 2.353, 12.636], [-3.517, 1.321, 12.745], [-0.052, 2.222, 12.788], [-6.571, 1.47, 12.828], [-4.459, 3.943, 12.824], [-10.729, 4.666, 12.859], [-1.15, 5.01, 12.932], [-7.355, 4.166, 13.04], [-8.73, 1.365, 14.439], [-2.227, 2.335, 14.693], [-5.142, 2.338, 14.971], [-11.404, 1.218, 15.037], [-9.271, 4.021, 14.964], [-3.215, 4.964, 15.076], [-0.042, 3.9, 15.29], [-5.97, 4.953, 15.329], [-7.212, 2.222, 16.698], [-1.02, 1.301, 16.934], [-9.958, 2.368, 16.96], [-3.973, 1.327, 17.204], [-1.961, 4.007, 17.223], [-8.043, 4.953, 17.226], [-4.816, 3.964, 17.534], [-11.003, 4.839, 17.603], [-12.397, 2.268, 19.318], [-5.932, 1.175, 19.153], [-2.75, 2.405, 19.355], [-8.789, 1.29, 19.153], [-6.743, 3.905, 19.361], [-0.797, 4.964, 19.392], [-10.142, 3.551, 19.735], [-3.476, 5.075, 19.866]]}, "structure_relaxed_in_r2scan": {"lattice_angstrom": [[0.0, 5.329, 0.0], [-12.307, 0.0, 0.0], [3.949, 0.132, 37.511]], "species": ["Rh", "Rh", "Rh", "Sn", "Sn", "Sn", "Sn", "Sn", "Rh", "Rh", "Rh", "Rh", "Rh", "Rh", "Si", "Si", "Si", "Si", "Si", "Si", "Si", "Si", "C", "C", "C", "C", "C", "C", "C", "C", "Si", "Si", "Si", "Si", "Si", "Si", "Si", "Si", "C", "C", "C", "C", "C", "C", "C", "C", "Si", "Si", "Si", "Si", "Si", "Si", "Si", "Si", "C", "C", "C", "C", "C", "C", "C", "C", "Si", "Si", "Si", "Si", "Si", "Si", "Si", "Si", "C", "C", "C", "C", "C", "C", "C", "C", "Si", "Si", "Si", "Si", "Si", "Si", "Si", "Si", "C", "C", "C", "C", "C", "C", "C", "C", "Si", "Si", "Si", "Si", "Si", "Si", "Si", "Si", "C", "C", "C", "C", "C", "C", "C", "C", "Si", "Si", "Si", "Si", "Si", "Si", "Si", "Si", "C", "C", "C", "C", "C", "C", "C", "C", "Si", "Si", "Si", "Si", "Si", "Si", "Si", "Si", "C", "C", "C", "C", "C", "C", "C", "C", "Si", "Si", "Si", "Si", "Si", "Si", "Si", "Si", "C", "C", "C", "C", "C", "C", "C", "C", "Si", "Si", "Si", "Si", "Si", "Si", "Si", "Si", "Si", "Rh", "Rh", "Sn", "Sn", "Rh", "Sn", "Rh", "Rh", "Sn", "Rh", "Sn", "Sn", "Rh", "Rh", "Sn", "Sn", "Rh", "Rh", "Sn", "Sn", "Rh", "Rh", "Sn", "Sn", "Rh", "Rh", "Sn", "Sn", "Rh", "Rh", "Sn"], "cartesian_positions_angstrom": [[-2.374, 0.599, -16.774], [-11.721, 2.391, -16.266], [-9.003, 3.494, -16.164], [-6.624, 2.412, -15.499], [-9.708, 0.74, -15.503], [-0.338, 4.804, -15.593], [-4.432, 4.92, -15.564], [-2.175, 2.477, -15.094], [-10.8, 4.01, -13.769], [-4.716, 3.058, -13.676], [-6.052, 0.394, -13.659], [-12.23, 1.38, -13.676], [-2.368, 4.877, -13.599], [-8.525, 2.176, -13.564], [-0.28, 3.428, -12.4], [-4.264, 1.031, -12.389], [-6.539, 3.688, -12.37], [-10.415, 0.733, -12.386], [-1.632, 1.176, -12.132], [-2.954, 3.253, -12.112], [-9.12, 3.839, -12.138], [-7.819, 0.586, -12.125], [-0.039, 3.551, -10.468], [-4.56, 0.9, -10.463], [-6.215, 3.562, -10.452], [-10.718, 0.876, -10.459], [-1.522, 0.887, -10.306], [-3.093, 3.542, -10.298], [-9.25, 3.55, -10.307], [-7.677, 0.868, -10.302], [-4.645, 4.45, -9.817], [-6.13, 1.783, -9.818], [-12.271, 1.774, -9.8], [-10.796, 4.442, -9.79], [-1.541, 4.435, -9.743], [-9.223, 1.768, -9.742], [-3.067, 1.766, -9.688], [-7.706, 4.428, -9.684], [-4.632, 4.448, -7.902], [-6.137, 1.781, -7.903], [-12.288, 1.781, -7.894], [-10.787, 4.443, -7.888], [-1.537, 4.437, -7.862], [-9.231, 1.772, -7.86], [-3.08, 1.77, -7.83], [-7.692, 4.434, -7.826], [-0.002, 0.005, -7.241], [-4.621, 2.674, -7.241], [-6.149, 0.009, -7.24], [-1.526, 2.661, -7.238], [-10.767, 2.668, -7.24], [-3.086, 5.318, -7.236], [-7.683, 2.652, -7.235], [-9.243, 5.326, -7.234], [-9.236, -0.003, -5.343], [-10.768, 2.668, -5.346], [-6.152, 5.334, -5.346], [-7.688, 2.658, -5.343], [-3.081, 5.323, -5.344], [-4.618, 2.67, -5.347], [-0.001, 0.004, -5.347], [-1.534, 2.662, -5.345], [-10.772, 4.442, -4.717], [0.002, 1.777, -4.717], [-7.691, 4.44, -4.722], [-9.231, 1.775, -4.719], [-4.618, 4.442, -4.716], [-6.152, 1.777, -4.716], [-1.538, 4.44, -4.72], [-3.078, 1.776, -4.722], [-10.768, 4.441, -2.831], [0.0, 1.776, -2.831], [-7.692, 4.441, -2.831], [-9.23, 1.776, -2.831], [-4.615, 4.441, -2.831], [-6.153, 1.776, -2.831], [-1.538, 4.441, -2.831], [-3.077, 1.776, -2.831], [0.0, 3.553, -2.204], [-1.538, 0.888, -2.204], [-9.23, 3.553, -2.204], [-10.768, 0.888, -2.204], [-6.153, 3.553, -2.204], [-7.692, 0.888, -2.204], [-3.077, 3.553, -2.204], [-4.615, 0.888, -2.204], [0.0, 3.553, -0.317], [-1.538, 0.888, -0.317], [-9.23, 3.553, -0.317], [-10.768, 0.888, -0.317], [-6.153, 3.553, -0.317], [-7.692, 0.888, -0.317], [-3.077, 3.553, -0.317], [-4.615, 0.888, -0.317], [-9.23, 0.0, 0.314], [-10.768, 2.664, 0.314], [-6.153, 5.329, 0.314], [-7.692, 2.664, 0.314], [-3.077, 5.329, 0.314], [-4.615, 2.664, 0.314], [0.0, 0.0, 0.314], [-1.538, 2.664, 0.314], [-9.23, 0.0, 2.206], [-10.768, 2.664, 2.206], [-6.153, 5.329, 2.206], [-7.692, 2.664, 2.206], [-3.077, 5.329, 2.206], [-4.615, 2.664, 2.206], [0.0, 0.0, 2.206], [-1.538, 2.664, 2.206], [0.0, 3.553, 2.831], [-1.538, 0.888, 2.831], [-9.23, 3.553, 2.831], [-10.768, 0.888, 2.831], [-6.153, 3.553, 2.831], [-7.692, 0.888, 2.831], [-3.077, 3.553, 2.831], [-4.615, 0.888, 2.831], [0.004, 3.552, 4.723], [-1.54, 0.886, 4.719], [-9.233, 3.551, 4.723], [-10.772, 0.889, 4.721], [-6.159, 3.554, 4.719], [-7.696, 0.887, 4.718], [-3.077, 3.552, 4.717], [-4.619, 0.89, 4.717], [-10.765, 4.446, 5.357], [-0.004, 1.776, 5.353], [-7.699, 4.442, 5.349], [-9.234, 1.773, 5.353], [-4.618, 4.441, 5.338], [-6.162, 1.776, 5.343], [-1.535, 4.436, 5.349], [-3.077, 1.776, 5.341], [-3.078, 1.777, 7.228], [-4.617, 4.442, 7.223], [-7.7, 4.444, 7.238], [-6.168, 1.774, 7.233], [-0.009, 1.776, 7.242], [-1.531, 4.436, 7.241], [-10.761, 4.451, 7.25], [-9.237, 1.774, 7.245], [-4.622, 2.659, 7.837], [-3.07, 5.33, 7.842], [-6.165, 5.319, 7.856], [-10.778, 2.674, 7.867], [-7.71, 2.676, 7.87], [-12.299, 0.004, 7.886], [-1.545, 2.658, 7.884], [-9.222, 5.331, 7.912], [-4.63, 2.656, 9.727], [-3.065, 5.328, 9.733], [-10.789, 2.692, 9.736], [-6.156, 5.312, 9.756], [-7.712, 2.678, 9.771], [-12.295, 0.012, 9.789], [-1.562, 2.653, 9.809], [-9.204, 0.006, 9.849], [-4.604, 4.441, 10.274], [-6.17, 1.764, 10.294], [-1.532, 4.442, 10.358], [-9.268, 1.812, 10.385], [-12.291, 1.794, 10.448], [-3.115, 1.764, 10.475], [-10.761, 4.448, 10.485], [-7.661, 4.425, 10.557], [-9.892, 2.344, 12.613], [-3.541, 1.318, 12.741], [-0.008, 2.275, 12.77], [-6.537, 1.469, 12.832], [-4.43, 3.935, 12.842], [-10.744, 4.691, 12.875], [-1.146, 5.02, 12.93], [-7.373, 4.142, 13.02], [-8.683, 1.324, 14.433], [-2.214, 2.316, 14.671], [-5.152, 2.37, 14.984], [-11.382, 1.19, 14.996], [-9.31, 3.98, 14.939], [-3.232, 5.012, 15.107], [-0.071, 3.853, 15.301], [-5.961, 4.976, 15.322], [-7.244, 2.255, 16.664], [-0.954, 1.25, 16.908], [-9.992, 2.347, 16.962], [-3.97, 1.332, 17.204], [-1.959, 3.998, 17.213], [-8.062, 4.958, 17.156], [-4.795, 3.959, 17.514], [-10.97, 4.868, 17.63], [-12.379, 2.277, 19.274], [-5.956, 1.191, 19.084], [-2.716, 2.388, 19.33], [-8.742, 1.31, 19.136], [-6.724, 3.938, 19.317], [-0.819, 4.974, 19.38], [-10.131, 3.516, 19.735], [-3.48, 5.074, 19.858]]}}, {"contact_face": "(210)", "contact_strains_percent": [6.8, 3.4], "area_angstrom2": 65.6, "formula": "C64Rh26Si73Sn21", "electron_barrier_eV": 1.06, "hole_barrier_eV": 1.85, "interface_energy_J_per_m2": 1.48, "rough_electron_barrier_at_the_opposite_face_eV": 1.15, "k_mesh": [6, 2, 1], "largest_force_eV_per_angstrom": 0.108, "relaxation_settled": true, "thickest_mixed_layer_angstrom": 0.6, "contact_atoms": 47, "contact_atoms_over_3.6_angstrom_from_the_semiconductors": 29, "structure_from_the_learned_potential": {"lattice_angstrom": [[0.0, 5.329, 0.0], [-12.307, 0.0, 0.0], [6.079, 0.438, 35.508]], "species": ["Rh", "Rh", "Sn", "Sn", "Sn", "Sn", "Sn", "Rh", "Rh", "Rh", "Rh", "Rh", "Si", "Si", "Si", "Si", "Si", "Si", "Si", "Si", "C", "C", "C", "C", "C", "C", "C", "C", "Si", "Si", "Si", "Si", "Si", "Si", "Si", "Si", "C", "C", "C", "C", "C", "C", "C", "C", "Si", "Si", "Si", "Si", "Si", "Si", "Si", "Si", "C", "C", "C", "C", "C", "C", "C", "C", "Si", "Si", "Si", "Si", "Si", "Si", "Si", "Si", "C", "C", "C", "C", "C", "C", "C", "C", "Si", "Si", "Si", "Si", "Si", "Si", "Si", "Si", "C", "C", "C", "C", "C", "C", "C", "C", "Si", "Si", "Si", "Si", "Si", "Si", "Si", "Si", "C", "C", "C", "C", "C", "C", "C", "C", "Si", "Si", "Si", "Si", "Si", "Si", "Si", "Si", "C", "C", "C", "C", "C", "C", "C", "C", "Si", "Si", "Si", "Si", "Si", "Si", "Si", "Si", "C", "C", "C", "C", "C", "C", "C", "C", "Si", "Si", "Si", "Si", "Si", "Si", "Si", "Si", "Rh", "Rh", "Si", "Rh", "Rh", "Rh", "Sn", "Sn", "Sn", "Sn", "Rh", "Rh", "Rh", "Rh", "Sn", "Sn", "Sn", "Sn", "Rh", "Rh", "Rh", "Rh", "Sn", "Sn", "Sn", "Sn", "Rh", "Rh", "Rh", "Rh", "Sn", "Sn", "Sn", "Sn", "Rh", "Rh"], "cartesian_positions_angstrom": [[-12.118, 3.895, -14.358], [-9.385, 2.598, -13.623], [-4.363, 4.106, -13.445], [-1.65, 2.357, -13.221], [-8.713, 5.385, -12.88], [-5.539, 1.288, -12.058], [-11.49, 3.956, -11.907], [-3.336, 3.019, -11.24], [-6.139, 3.868, -11.163], [-1.415, 0.499, -11.194], [-10.815, 1.253, -11.177], [-8.95, 3.415, -11.027], [-4.405, 4.568, -9.774], [-1.55, 3.98, -9.806], [-6.732, 1.992, -9.77], [-3.149, 1.283, -9.754], [-0.248, 1.923, -9.794], [-7.675, 4.838, -9.662], [-10.213, 4.8, -9.697], [-9.129, 1.639, -9.6], [-6.186, 1.815, -7.929], [-1.554, 4.367, -7.902], [-4.603, 4.421, -7.883], [-10.734, 4.47, -7.912], [-0.02, 1.761, -7.9], [-3.075, 1.7, -7.884], [-7.67, 4.498, -7.813], [-9.237, 1.811, -7.757], [-0.012, 5.307, -7.308], [-4.613, 2.644, -7.301], [-10.799, 2.681, -7.259], [-6.121, 0.03, -7.247], [-1.56, 2.615, -7.238], [-3.064, 5.277, -7.227], [-7.69, 2.71, -7.201], [-9.216, 0.03, -7.163], [-9.235, 0.006, -5.303], [-10.788, 2.676, -5.358], [-6.14, 5.344, -5.351], [-7.685, 2.681, -5.323], [-3.072, 5.31, -5.34], [-4.616, 2.654, -5.382], [-0.006, -0.01, -5.385], [-1.55, 2.646, -5.347], [-10.782, 4.444, -4.715], [-0.01, 1.766, -4.727], [-7.682, 4.456, -4.706], [-9.238, 1.794, -4.712], [-4.611, 4.429, -4.724], [-6.144, 1.783, -4.716], [-1.537, 4.426, -4.724], [-3.084, 1.763, -4.724], [-10.768, 4.441, -2.831], [0.0, 1.776, -2.831], [-7.692, 4.441, -2.831], [-9.23, 1.776, -2.831], [-4.615, 4.441, -2.831], [-6.153, 1.776, -2.831], [-1.538, 4.441, -2.831], [-3.077, 1.776, -2.831], [0.0, 3.553, -2.204], [-1.538, 0.888, -2.204], [-9.23, 3.553, -2.204], [-10.768, 0.888, -2.204], [-6.153, 3.553, -2.204], [-7.692, 0.888, -2.204], [-3.077, 3.553, -2.204], [-4.615, 0.888, -2.204], [0.0, 3.553, -0.317], [-1.538, 0.888, -0.317], [-9.23, 3.553, -0.317], [-10.768, 0.888, -0.317], [-6.153, 3.553, -0.317], [-7.692, 0.888, -0.317], [-3.077, 3.553, -0.317], [-4.615, 0.888, -0.317], [-9.23, 0.0, 0.314], [-10.768, 2.664, 0.314], [-6.153, 5.329, 0.314], [-7.692, 2.664, 0.314], [-3.077, 5.329, 0.314], [-4.615, 2.664, 0.314], [0.0, 0.0, 0.314], [-1.538, 2.664, 0.314], [-9.23, 0.0, 2.206], [-10.768, 2.664, 2.206], [-6.153, 5.329, 2.206], [-7.692, 2.664, 2.206], [-3.077, 5.329, 2.206], [-4.615, 2.664, 2.206], [0.0, 0.0, 2.206], [-1.538, 2.664, 2.206], [0.0, 3.553, 2.831], [-1.538, 0.888, 2.831], [-9.23, 3.553, 2.831], [-10.768, 0.888, 2.831], [-6.153, 3.553, 2.831], [-7.692, 0.888, 2.831], [-3.077, 3.553, 2.831], [-4.615, 0.888, 2.831], [0.005, 3.549, 4.73], [-1.539, 0.884, 4.722], [-9.232, 3.552, 4.722], [-10.767, 0.887, 4.722], [-6.154, 3.556, 4.72], [-7.69, 0.886, 4.716], [-3.071, 3.553, 4.724], [-4.616, 0.891, 4.72], [-10.764, 4.446, 5.356], [-0.004, 1.766, 5.355], [-7.698, 4.441, 5.346], [-9.225, 1.774, 5.344], [-4.611, 4.443, 5.336], [-6.158, 1.781, 5.338], [-1.532, 4.439, 5.355], [-3.076, 1.775, 5.344], [-4.609, 4.447, 7.221], [-3.08, 1.772, 7.238], [-6.16, 1.789, 7.222], [-1.526, 4.436, 7.258], [-0.012, 1.757, 7.248], [-9.22, 1.776, 7.235], [-10.759, 4.45, 7.254], [-7.702, 4.447, 7.244], [-3.064, 5.322, 7.853], [-4.626, 2.667, 7.838], [-6.155, 0.015, 7.824], [-10.77, 2.656, 7.828], [-1.544, 2.662, 7.878], [-12.295, 5.311, 7.922], [-7.691, 2.669, 7.883], [-9.229, 0.02, 7.898], [-10.789, 2.628, 9.667], [-6.152, 0.023, 9.697], [-3.025, 5.294, 9.75], [-4.64, 2.674, 9.739], [-1.563, 2.649, 9.782], [-12.268, 5.277, 9.872], [-7.681, 2.683, 9.797], [-9.24, 0.024, 9.849], [-4.632, 4.455, 10.254], [-3.115, 1.766, 10.306], [-0.003, 1.76, 10.385], [-7.66, 4.466, 10.33], [-1.499, 4.394, 10.557], [-6.15, 1.766, 10.485], [-10.71, 4.32, 10.46], [-9.258, 1.897, 10.482], [-3.494, 0.188, 11.981], [-8.61, 0.313, 12.193], [-12.204, 2.589, 12.556], [-9.956, 3.19, 12.54], [-5.739, 1.674, 12.763], [-1.29, 4.35, 12.984], [-6.246, 4.393, 12.966], [-3.278, 2.702, 13.344], [-10.955, 0.182, 13.658], [-7.985, 2.019, 14.089], [-3.543, 0.382, 14.593], [-0.657, 1.786, 14.621], [-8.701, 4.488, 14.88], [-5.301, 3.131, 15.212], [-1.309, 4.576, 15.598], [-10.754, 2.894, 15.674], [-5.844, 0.38, 15.89], [-2.916, 1.993, 16.615], [-11.13, 0.32, 16.566], [-8.091, 1.805, 16.669], [-3.632, 4.514, 17.231], [-0.455, 2.989, 17.583], [-8.703, 4.643, 17.465], [-5.881, 3.028, 17.854], [-0.701, 0.247, 18.501], [-10.346, 1.955, 18.625], [-6.176, 0.44, 18.61], [-2.806, 1.64, 19.245], [-10.692, 4.508, 19.432], [-7.98, 2.95, 19.438], [-3.726, 4.488, 19.77], [-0.812, 3.03, 20.499], [-8.207, 0.247, 20.334], [-5.266, 1.675, 20.852], [-0.474, 0.438, 21.255], [-10.142, 1.844, 21.276]]}, "structure_relaxed_in_r2scan": {"lattice_angstrom": [[0.0, 5.329, 0.0], [-12.307, 0.0, 0.0], [5.999, 0.362, 35.508]], "species": ["Rh", "Rh", "Sn", "Sn", "Sn", "Sn", "Sn", "Rh", "Rh", "Rh", "Rh", "Rh", "Si", "Si", "Si", "Si", "Si", "Si", "Si", "Si", "C", "C", "C", "C", "C", "C", "C", "C", "Si", "Si", "Si", "Si", "Si", "Si", "Si", "Si", "C", "C", "C", "C", "C", "C", "C", "C", "Si", "Si", "Si", "Si", "Si", "Si", "Si", "Si", "C", "C", "C", "C", "C", "C", "C", "C", "Si", "Si", "Si", "Si", "Si", "Si", "Si", "Si", "C", "C", "C", "C", "C", "C", "C", "C", "Si", "Si", "Si", "Si", "Si", "Si", "Si", "Si", "C", "C", "C", "C", "C", "C", "C", "C", "Si", "Si", "Si", "Si", "Si", "Si", "Si", "Si", "C", "C", "C", "C", "C", "C", "C", "C", "Si", "Si", "Si", "Si", "Si", "Si", "Si", "Si", "C", "C", "C", "C", "C", "C", "C", "C", "Si", "Si", "Si", "Si", "Si", "Si", "Si", "Si", "C", "C", "C", "C", "C", "C", "C", "C", "Si", "Si", "Si", "Si", "Si", "Si", "Si", "Si", "Rh", "Rh", "Si", "Rh", "Rh", "Rh", "Sn", "Sn", "Sn", "Sn", "Rh", "Rh", "Rh", "Rh", "Sn", "Sn", "Sn", "Sn", "Rh", "Rh", "Rh", "Rh", "Sn", "Sn", "Sn", "Sn", "Rh", "Rh", "Rh", "Rh", "Sn", "Sn", "Sn", "Sn", "Rh", "Rh"], "cartesian_positions_angstrom": [[-11.988, 4.011, -14.26], [-9.112, 2.694, -13.712], [-4.347, 4.212, -13.44], [-1.612, 2.488, -13.202], [-8.733, 5.397, -12.773], [-5.537, 1.419, -12.108], [-11.478, 3.924, -11.794], [-3.372, 3.099, -11.24], [-6.145, 4.052, -11.175], [-1.446, 0.543, -11.219], [-10.841, 1.263, -11.19], [-8.805, 3.254, -10.979], [-4.418, 4.641, -9.753], [-1.589, 4.033, -9.81], [-6.736, 2.105, -9.846], [-3.14, 1.354, -9.756], [-0.287, 1.934, -9.793], [-7.726, 4.804, -9.615], [-10.187, 4.722, -9.699], [-9.135, 1.506, -9.587], [-6.203, 1.826, -7.97], [-1.56, 4.378, -7.899], [-4.607, 4.442, -7.874], [-10.731, 4.452, -7.902], [-0.025, 1.765, -7.905], [-3.076, 1.718, -7.876], [-7.68, 4.485, -7.774], [-9.235, 1.781, -7.757], [-0.012, 5.307, -7.316], [-4.623, 2.658, -7.315], [-10.793, 2.666, -7.266], [-6.134, 0.034, -7.252], [-1.559, 2.629, -7.232], [-3.067, 5.296, -7.22], [-7.697, 2.701, -7.195], [-9.225, 0.015, -7.14], [-9.237, -0.003, -5.287], [-10.783, 2.669, -5.358], [-6.14, 5.35, -5.35], [-7.685, 2.671, -5.32], [-3.069, 5.315, -5.335], [-4.619, 2.658, -5.384], [-0.003, -0.011, -5.385], [-1.546, 2.65, -5.34], [-10.785, 4.436, -4.715], [-0.007, 1.765, -4.73], [-7.681, 4.451, -4.708], [-9.239, 1.786, -4.711], [-4.61, 4.435, -4.729], [-6.142, 1.784, -4.716], [-1.534, 4.43, -4.724], [-3.083, 1.768, -4.726], [-10.768, 4.441, -2.831], [0.0, 1.776, -2.831], [-7.692, 4.441, -2.831], [-9.23, 1.776, -2.831], [-4.615, 4.441, -2.831], [-6.153, 1.776, -2.831], [-1.538, 4.441, -2.831], [-3.077, 1.776, -2.831], [0.0, 3.553, -2.204], [-1.538, 0.888, -2.204], [-9.23, 3.553, -2.204], [-10.768, 0.888, -2.204], [-6.153, 3.553, -2.204], [-7.692, 0.888, -2.204], [-3.077, 3.553, -2.204], [-4.615, 0.888, -2.204], [0.0, 3.553, -0.317], [-1.538, 0.888, -0.317], [-9.23, 3.553, -0.317], [-10.768, 0.888, -0.317], [-6.153, 3.553, -0.317], [-7.692, 0.888, -0.317], [-3.077, 3.553, -0.317], [-4.615, 0.888, -0.317], [-9.23, 0.0, 0.314], [-10.768, 2.664, 0.314], [-6.153, 5.329, 0.314], [-7.692, 2.664, 0.314], [-3.077, 5.329, 0.314], [-4.615, 2.664, 0.314], [0.0, 0.0, 0.314], [-1.538, 2.664, 0.314], [-9.23, 0.0, 2.206], [-10.768, 2.664, 2.206], [-6.153, 5.329, 2.206], [-7.692, 2.664, 2.206], [-3.077, 5.329, 2.206], [-4.615, 2.664, 2.206], [0.0, 0.0, 2.206], [-1.538, 2.664, 2.206], [0.0, 3.553, 2.831], [-1.538, 0.888, 2.831], [-9.23, 3.553, 2.831], [-10.768, 0.888, 2.831], [-6.153, 3.553, 2.831], [-7.692, 0.888, 2.831], [-3.077, 3.553, 2.831], [-4.615, 0.888, 2.831], [0.004, 3.552, 4.729], [-1.541, 0.885, 4.717], [-9.233, 3.554, 4.721], [-10.768, 0.891, 4.721], [-6.157, 3.559, 4.718], [-7.692, 0.89, 4.715], [-3.072, 3.554, 4.72], [-4.618, 0.894, 4.715], [-10.764, 4.45, 5.357], [-0.006, 1.769, 5.353], [-7.701, 4.445, 5.347], [-9.226, 1.776, 5.346], [-4.612, 4.446, 5.333], [-6.158, 1.784, 5.338], [-1.532, 4.442, 5.355], [-3.077, 1.776, 5.342], [-4.611, 4.451, 7.215], [-3.083, 1.774, 7.232], [-6.162, 1.791, 7.224], [-1.529, 4.441, 7.253], [-0.013, 1.762, 7.24], [-9.221, 1.782, 7.233], [-10.756, 4.454, 7.254], [-7.703, 4.453, 7.24], [-3.068, 5.326, 7.855], [-4.626, 2.673, 7.84], [-6.158, 0.014, 7.828], [-10.773, 2.66, 7.832], [-1.546, 2.664, 7.878], [-12.293, 5.316, 7.922], [-7.694, 2.676, 7.884], [-9.227, 0.028, 7.902], [-10.798, 2.631, 9.667], [-6.155, 0.02, 9.701], [-3.027, 5.3, 9.746], [-4.639, 2.678, 9.737], [-1.561, 2.65, 9.775], [-12.264, 5.28, 9.858], [-7.686, 2.682, 9.79], [-9.236, 0.021, 9.85], [-4.638, 4.459, 10.259], [-3.113, 1.776, 10.299], [-0.005, 1.754, 10.374], [-7.659, 4.457, 10.326], [-1.494, 4.406, 10.544], [-6.154, 1.765, 10.495], [-10.707, 4.323, 10.473], [-9.273, 1.914, 10.489], [-3.469, 0.188, 11.952], [-8.658, 0.304, 12.142], [-12.228, 2.523, 12.562], [-9.989, 3.171, 12.613], [-5.714, 1.648, 12.77], [-1.281, 4.317, 12.97], [-6.313, 4.364, 12.997], [-3.262, 2.688, 13.374], [-10.94, 0.142, 13.685], [-7.977, 1.979, 14.095], [-3.555, 0.346, 14.584], [-0.596, 1.766, 14.653], [-8.614, 4.505, 14.87], [-5.314, 3.084, 15.207], [-1.294, 4.573, 15.587], [-10.711, 2.878, 15.688], [-5.845, 0.332, 15.93], [-2.879, 1.975, 16.566], [-11.08, 0.3, 16.615], [-8.09, 1.808, 16.704], [-3.628, 4.48, 17.214], [-0.443, 2.974, 17.545], [-8.681, 4.622, 17.479], [-5.843, 2.987, 17.857], [-0.701, 0.233, 18.482], [-10.292, 1.939, 18.633], [-6.106, 0.428, 18.662], [-2.818, 1.652, 19.167], [-10.756, 4.449, 19.459], [-7.94, 2.983, 19.474], [-3.701, 4.536, 19.762], [-0.74, 2.981, 20.392], [-8.163, 0.254, 20.361], [-5.204, 1.725, 20.894], [-0.617, 0.426, 21.296], [-10.15, 1.806, 21.297]]}}], "notes_on_the_results": {"notes": ["the search could add or remove atoms at the chemical potentials given, as if from a reservoir, and the interface energy includes what that gained; had the two crystals been their only source, with pure elements left over, the same cells would give 2.09 J/m², or less if those elements reacted in turn"]}, "run_times": ["structure search with the learned potential PET-MAD, 2 runs (184 to 198 atoms): 771 to 796 s each on 16 vCPUs (AMD EPYC).", "r²SCAN relaxation in our DFT code, 2 runs (184 to 198 atoms): 392 to 743 s each on 16 vCPUs (AMD EPYC, Intel Xeon).", "r²SCAN single point in our DFT code (198 atoms): 487 s on 16 vCPUs (AMD EPYC).", "r²SCAN single point in our DFT code (184 atoms): 169 s on 16 vCPUs (AMD EPYC)."]}